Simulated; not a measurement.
{"formula": "AgAu2SnTe4", "space_group": "I-42m", "property": "Mössbauer parameters", "of": {"nucleus": "119Sn"}, "method": {"name": "r²SCAN+rVV10", "program": "dft", "known_error": "In our tests its isomer shifts missed 27 measured ones by 0.12 mm/s on average, and its splittings were typically a quarter off, and too large for tin(II)."}, "notes": ["The parameters are for atoms at rest. Velocities are for the γ ray of 23.87 keV. The splitting has the sign of eQVzz, for the excited level's tabulated quadrupole moment Q of −132 mb (Stone, IAEA, INDC(NDS)-0833, 2021).", "The isomer shift is against CaSnO₃ or SnO₂, from the density at the nucleus by a straight line that is fitted to the measured shifts of 27 sites. How well it ranks similar crystals hasn't been tested.", "Spin–orbit coupling is left out, which can move the gradients at and beside Au, Sn and Te. In our tests it moved some heavy elements' by next to nothing, and Bi's in Bi₂Se₃ by over half."], "values": {"sites": {"Sn": {"isomer_shift_mm_per_s": 2.14, "quadrupole_splitting_mm_per_s": 0.0, "Vzz_1e21_V_per_m2": -0.021, "asymmetry": 0, "Vzz_axis": "along c"}}}, "structure": {"cell": {"a": 6.302, "c": 12.692}, "sites": [["Ag", "2a", 0, 0, 0], ["Au", "4d", 0, 0.5, 0.25], ["Sn", "2b", 0, 0, 0.5], ["Te", "8i", 0.2456, 0.2456, 0.1303]], "relaxed_in": "r²SCAN+rVV10", "starting_structure": "a calculated one from the Alexandria database"}, "ground_state": {"method": "r²SCAN+rVV10", "program": "dft", "energy_above_hull_meV_per_atom": 89, "magnetic_order": "none"}, "notes_on_the_results": {"notes": ["By Löwdin's projections, Sn's valence shell holds 1.46 s and 2.24 p electrons, of which the p orbital along the axis of Vzz holds 0.74 electrons, and the two across it 0.75 each on average. These counts move charge from anions to cations, so they compare only between sites with like neighbours, and to about 0.03 electron. In our tests an imbalance of under 0.2 electron followed the gradient poorly. In a few test crystals an s electron was worth about +3.6 mm/s of shift, and a p electron −0.4."]}, "run_times": {"this_property": ["r²SCAN+rVV10 single point with electric field gradients, 2 runs (8 atoms): 16 s (800 k-points) and 26 s (1,600 k-points) on 16 vCPUs (AMD EPYC).", "r²SCAN+rVV10 single point (8 atoms, 392 k-points): 48 s on 4 vCPUs (AMD EPYC).", "Together these used 14 vCPU-minutes."]}}